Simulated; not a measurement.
{"formula": "LaP3O9", "space_group": "C222_1", "property": "Raman spectrum", "method": {"name": "harmonic modes at Γ, from force constants, Born charges and Raman tensors by perturbation theory in r²SCAN, with Placzek's formula for a powder's areas at 532 nm and 300 K, off resonance", "program": "The DFT code, with our own scripts for the modes, their symmetries and their areas", "known_error": "In our tests on 40 insulators, half of 110 measured Raman lines were met within 1.4%, and nine in ten within 7%; the line of largest area was the one that is measured strongest in 8 of 10 crystals (whose spectra we took from memory), and no efficiency was set against a measured one."}, "notes": ["Strongest means of largest area. Widths aren't calculated, and a narrow line may stand taller.", "Only a few kinds of bond are examined in naming a mode's motion, so it may also stretch others.", "Wavevectors q are in the reciprocal axes of the conventional cell.", "The remaining notes are on the crystal's structure and ground state.", "The gap in r²SCAN is typically 20 to 30% too narrow, by our tests."], "caution": "Some of these results are doubtful; see the notes after them.", "values": {"lines_allowed_by_symmetry": 75, "strongest_line_cm-1": 1194, "strongest_line_percent_of_area": 17, "strongest_line_efficiency_1e-9_per_cm_per_sr": 38, "total_efficiency_1e-9_per_cm_per_sr": 220, "lines": [{"frequency_cm-1": 37, "symmetry": "B2", "area_percent_of_strongest": null, "kinetic_energy_and_motion": "O 92%"}, {"frequency_cm-1": 39, "symmetry": "B1", "area_percent_of_strongest": null, "kinetic_energy_and_motion": "O 48%, La 32%, P 20%"}, {"frequency_cm-1": 47, "symmetry": "B1", "area_percent_of_strongest": null, "kinetic_energy_and_motion": "O 89%"}, {"frequency_cm-1": 55, "symmetry": "B3", "area_percent_of_strongest": "<1", "kinetic_energy_and_motion": "O 70%, P 29%"}, {"frequency_cm-1": 79, "symmetry": "A", "area_percent_of_strongest": 16, "kinetic_energy_and_motion": "La 50%, O 33%, P 17%"}, {"frequency_cm-1": 82, "symmetry": "B1", "area_percent_of_strongest": "<1", "kinetic_energy_and_motion": "O 65%, P 20%, La 15%"}, {"frequency_cm-1": 99, "symmetry": "B1", "area_percent_of_strongest": 2, "kinetic_energy_and_motion": "O 44%, La 37%, P 20%"}, {"frequency_cm-1": 103, "symmetry": "B2", "area_percent_of_strongest": 3, "kinetic_energy_and_motion": "La 71%, O 19%"}, {"frequency_cm-1": 120, "symmetry": "B3", "area_percent_of_strongest": "<1", "kinetic_energy_and_motion": "O 77%"}, {"frequency_cm-1": 121, "symmetry": "B1", "area_percent_of_strongest": 1, "kinetic_energy_and_motion": "O 69%, La 19%"}, {"frequency_cm-1": 133, "symmetry": "B2", "area_percent_of_strongest": 5, "kinetic_energy_and_motion": "O 55%, La 25%, P 20%"}, {"frequency_cm-1": 141, "symmetry": "A", "area_percent_of_strongest": 8, "kinetic_energy_and_motion": "O 53%, La 31%, P 16%"}, {"frequency_cm-1": 154, "symmetry": "A", "area_percent_of_strongest": 6, "kinetic_energy_and_motion": "O 90%"}, {"frequency_cm-1": 159, "symmetry": "B3", "area_percent_of_strongest": "<1", "kinetic_energy_and_motion": "O 61%, La 29%"}, {"frequency_cm-1": 160, "symmetry": "B2", "area_percent_of_strongest": "<1", "kinetic_energy_and_motion": "O 91%"}, {"frequency_cm-1": 186, "symmetry": "B1", "area_percent_of_strongest": "<1", "kinetic_energy_and_motion": "O 56%, La 36%"}, {"frequency_cm-1": 194, "symmetry": "B2", "area_percent_of_strongest": 5, "kinetic_energy_and_motion": "O 57%, La 33%"}, {"frequency_cm-1": 205, "symmetry": "B1", "area_percent_of_strongest": 3, "kinetic_energy_and_motion": "O 74%"}, {"frequency_cm-1": 210, "symmetry": "B2", "area_percent_of_strongest": 6, "kinetic_energy_and_motion": "O 62%, La 24%"}, {"frequency_cm-1": 210, "symmetry": "B3", "area_percent_of_strongest": 2, "kinetic_energy_and_motion": "O 76%, La 19%"}, {"frequency_cm-1": 216, "symmetry": "A", "area_percent_of_strongest": 13, "kinetic_energy_and_motion": "O 72%, La 16%"}, {"frequency_cm-1": 234, "symmetry": "A", "area_percent_of_strongest": 4, "kinetic_energy_and_motion": "O 87%"}, {"frequency_cm-1": 263, "symmetry": "B3", "area_percent_of_strongest": 7, "kinetic_energy_and_motion": "O 96%"}, {"frequency_cm-1": 269, "symmetry": "B2", "area_percent_of_strongest": 2, "kinetic_energy_and_motion": "O 74%, P 24%"}, {"frequency_cm-1": 271, "symmetry": "B1", "area_percent_of_strongest": 2, "kinetic_energy_and_motion": "O 87%"}, {"frequency_cm-1": 283, "symmetry": "A", "area_percent_of_strongest": 32, "kinetic_energy_and_motion": "O 91%"}, {"frequency_cm-1": 288, "symmetry": "B3", "area_percent_of_strongest": "<1", "kinetic_energy_and_motion": "O 81%, P 18%"}, {"frequency_cm-1": 316, "symmetry": "B2", "area_percent_of_strongest": 2, "kinetic_energy_and_motion": "O 91%"}, {"frequency_cm-1": 332, "symmetry": "A", "area_percent_of_strongest": 26, "kinetic_energy_and_motion": "O 88%"}, {"frequency_cm-1": 335, "symmetry": "B1", "area_percent_of_strongest": 14, "kinetic_energy_and_motion": "O 89%"}, {"frequency_cm-1": 338, "symmetry": "B3", "area_percent_of_strongest": "<1", "kinetic_energy_and_motion": "O 85%"}, {"frequency_cm-1": 349, "symmetry": "A", "area_percent_of_strongest": 25, "kinetic_energy_and_motion": "O 86%"}, {"frequency_cm-1": 349, "symmetry": "B3", "area_percent_of_strongest": "<1", "kinetic_energy_and_motion": "O 92%"}, {"frequency_cm-1": 355, "symmetry": "B2", "area_percent_of_strongest": "<1", "kinetic_energy_and_motion": "O 90%"}, {"frequency_cm-1": 373, "symmetry": "B1", "area_percent_of_strongest": "<1", "kinetic_energy_and_motion": "O 87%"}, {"frequency_cm-1": 401, "symmetry": "B2", "area_percent_of_strongest": "<1", "kinetic_energy_and_motion": "O 85%"}, {"frequency_cm-1": 432, "symmetry": "A", "area_percent_of_strongest": 2, "kinetic_energy_and_motion": "O 95%"}, {"frequency_cm-1": 448, "symmetry": "B1", "area_percent_of_strongest": "<1", "kinetic_energy_and_motion": "O 57%, P 43%"}, {"frequency_cm-1": 460, "symmetry": "A", "area_percent_of_strongest": 28, "kinetic_energy_and_motion": "O 81%, P 18%"}, {"frequency_cm-1": 460, "symmetry": "B1", "area_percent_of_strongest": 1, "kinetic_energy_and_motion": "O 62%, P 37%"}, {"frequency_cm-1": 462, "symmetry": "B2", "area_percent_of_strongest": "<1", "kinetic_energy_and_motion": "O 58%, P 41%"}, {"frequency_cm-1": 464, "symmetry": "B3", "area_percent_of_strongest": 1, "kinetic_energy_and_motion": "O 80%, P 20%"}, {"frequency_cm-1": 489, "symmetry": "B1", "area_percent_of_strongest": 1, "kinetic_energy_and_motion": "O 66%, P 33%"}, {"frequency_cm-1": 494, "symmetry": "B3", "area_percent_of_strongest": 1, "kinetic_energy_and_motion": "O 75%, P 25%"}, {"frequency_cm-1": 515, "symmetry": "B3", "area_percent_of_strongest": "<1", "kinetic_energy_and_motion": "O 68%, P 31%"}, {"frequency_cm-1": 525, "symmetry": "B2", "area_percent_of_strongest": "<1", "kinetic_energy_and_motion": "O 69%, P 30%"}, {"frequency_cm-1": 527, "symmetry": "A", "area_percent_of_strongest": 14, "kinetic_energy_and_motion": "O 76%, P 24%"}, {"frequency_cm-1": 553, "symmetry": "B3", "area_percent_of_strongest": "<1", "kinetic_energy_and_motion": "O 75%, P 25%"}, {"frequency_cm-1": 553, "symmetry": "B2", "area_percent_of_strongest": "<1", "kinetic_energy_and_motion": "O 73%, P 27%"}, {"frequency_cm-1": 554, "symmetry": "A", "area_percent_of_strongest": 6, "kinetic_energy_and_motion": "O 73%, P 27%"}, {"frequency_cm-1": 563, "symmetry": "B1", "area_percent_of_strongest": 1, "kinetic_energy_and_motion": "O 74%, P 26%"}, {"frequency_cm-1": 673, "symmetry": "B3", "area_percent_of_strongest": "<1", "kinetic_energy_and_motion": "P 54%, O 46%"}, {"frequency_cm-1": 678, "symmetry": "A", "area_percent_of_strongest": 65, "kinetic_energy_and_motion": "O 51%, P 49%"}, {"frequency_cm-1": 703, "symmetry": "B2", "area_percent_of_strongest": "<1", "kinetic_energy_and_motion": "P 52%, O 48%"}, {"frequency_cm-1": 738, "symmetry": "A", "area_percent_of_strongest": 2, "kinetic_energy_and_motion": "P 63%, O 37%"}, {"frequency_cm-1": 761, "symmetry": "B1", "area_percent_of_strongest": "<1", "kinetic_energy_and_motion": "P 62%, O 38%"}, {"frequency_cm-1": 802, "symmetry": "B2", "area_percent_of_strongest": "<1", "kinetic_energy_and_motion": "P 69%, O 31%; stretches P–O"}, {"frequency_cm-1": 934, "symmetry": "B1", "area_percent_of_strongest": "<1", "kinetic_energy_and_motion": "O 87%; stretches P–O"}, {"frequency_cm-1": 985, "symmetry": "B3", "area_percent_of_strongest": "<1", "kinetic_energy_and_motion": "O 81%, P 19%; stretches P–O"}, {"frequency_cm-1": 993, "symmetry": "B2", "area_percent_of_strongest": "<1", "kinetic_energy_and_motion": "O 80%, P 20%; stretches P–O"}, {"frequency_cm-1": 1041, "symmetry": "B1", "area_percent_of_strongest": 12, "kinetic_energy_and_motion": "O 77%, P 23%; stretches P–O"}, {"frequency_cm-1": 1046, "symmetry": "A", "area_percent_of_strongest": 42, "kinetic_energy_and_motion": "O 77%, P 23%; stretches P–O"}, {"frequency_cm-1": 1073, "symmetry": "B3", "area_percent_of_strongest": "<1", "kinetic_energy_and_motion": "O 97%; stretches P–O"}, {"frequency_cm-1": 1084, "symmetry": "A", "area_percent_of_strongest": 33, "kinetic_energy_and_motion": "O 85%, P 15%; stretches P–O"}, {"frequency_cm-1": 1102, "symmetry": "B3", "area_percent_of_strongest": "<1", "kinetic_energy_and_motion": "O 70%, P 30%; stretches P–O"}, {"frequency_cm-1": 1122, "symmetry": "B1", "area_percent_of_strongest": 24, "kinetic_energy_and_motion": "O 85%, P 15%; stretches P–O"}, {"frequency_cm-1": 1148, "symmetry": "B1", "area_percent_of_strongest": "<1", "kinetic_energy_and_motion": "O 56%, P 44%; stretches P–O"}, {"frequency_cm-1": 1149, "symmetry": "B3", "area_percent_of_strongest": "<1", "kinetic_energy_and_motion": "O 77%, P 23%; stretches P–O"}, {"frequency_cm-1": 1159, "symmetry": "B2", "area_percent_of_strongest": 2, "kinetic_energy_and_motion": "O 73%, P 27%; stretches P–O"}, {"frequency_cm-1": 1171, "symmetry": "B2", "area_percent_of_strongest": "<1", "kinetic_energy_and_motion": "O 59%, P 41%; stretches P–O"}, {"frequency_cm-1": 1194, "symmetry": "A", "area_percent_of_strongest": 100, "kinetic_energy_and_motion": "O 71%, P 29%; stretches P–O"}, {"frequency_cm-1": 1252, "symmetry": "B3", "area_percent_of_strongest": 2, "kinetic_energy_and_motion": "O 55%, P 45%; stretches P–O"}, {"frequency_cm-1": 1260, "symmetry": "B1", "area_percent_of_strongest": "<1", "kinetic_energy_and_motion": "O 55%, P 45%; stretches P–O"}, {"frequency_cm-1": 1262, "symmetry": "A", "area_percent_of_strongest": 55, "kinetic_energy_and_motion": "O 55%, P 45%; stretches P–O"}, {"frequency_cm-1": 1267, "symmetry": "B2", "area_percent_of_strongest": 1, "kinetic_energy_and_motion": "O 54%, P 46%; stretches P–O"}], "optical_modes_by_where_symmetry_allows_them": {"Raman": "18A", "Raman and infrared": "20B1 + 19B2 + 18B3"}, "mean_electronic_permittivity": 2.65}, "structure": {"cell": {"a": 8.678, "b": 11.314, "c": 7.424}, "sites": [["La", "4a", 0.1267, 0, 0], ["P", "4a", 0.7475, 0, 0], ["P", "8c", 0.0075, 0.3262, 0.451], ["O", "4b", 0, 0.3768, 0.25], ["O", "8c", 0.0231, 0.1976, 0.0438], ["O", "8c", 0.1384, 0.3916, 0.96], ["O", "8c", 0.15, 0.3725, 0.5356], ["O", "8c", 0.1563, 0.0194, 0.6658]], "relaxed_in": "r²SCAN", "starting_structure": "a measured one from the Crystallography Open Database"}, "ground_state": {"method": "r²SCAN", "program": "dft", "energy_above_hull_meV_per_atom": 0, "magnetic_order": "none"}, "notes_on_the_results": {"notes": ["Its lines under 50 cm⁻¹ aren't counted among the strongest, in the shares or in the efficiencies. They lie close to the laser's own line, and their areas go nearly as the inverse square of an unsure frequency. As calculated, and in percent of the strongest line above 50 cm⁻¹, those areas are 8 at 37, 25 at 39 and 1 at 47 cm⁻¹.", "In the vibration at 1194 cm⁻¹, with the largest move of an atom taken as 0.1 Å, the first-order changes of length include −0.04 to +0.14 Å for P–O (1.48 to 1.61 Å long, and changing most at 1.48) and −0.08 to −0.01 Å for La–O (2.43 to 2.76 Å long, and changing most at 2.43).", "For the three strongest lines above 50 cm⁻¹, the sites with at least 15% of the kinetic energy are: O4 (43%), P2 (21%) and O2 (15%) in the A line at 1194 cm⁻¹; P2 (30%), O5 (19%) and P1 (19%) in the A line at 678 cm⁻¹; P2 (44%) and O2 (39%) in the A line at 1262 cm⁻¹. An element's sites are numbered in the structure's order.", "Polar modes are given at their transverse frequencies, with only the Raman area that is scattered within about 15 cm⁻¹ of those. Their longitudinal and oblique waves scatter at other frequencies, up to 1353 cm⁻¹, and are left out of the lines, the total and the shares.", "Its harmonic spectrum, by frozen waves, has a mode of 17i cm⁻¹ at q = (1/3, 0, 0), so the crystal may distort at 0 K, and all of this is for the undistorted structure.", "The remaining notes are on the crystal's structure and ground state.", "Learned potentials relaxed some other structures of this formula and put them higher, and DFT didn't calculate them, so one may still be lower."]}, "run_times": {"this_property": ["r²SCAN DFPT Γ-point phonons, permittivity and Born charges with their ground state (26 atoms, 36 k-points, further k-points of its own for the field's response): 67 s on 16 vCPUs (AMD EPYC).", "r²SCAN DFPT Raman tensors and χ⁽²⁾ with their ground state (26 atoms, 3×3×3 k-mesh, further k-points of its own for the field's response): 73 s on 16 vCPUs (AMD EPYC).", "Together these used 37 vCPU-minutes."]}}